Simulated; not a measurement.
{"material": "anatase TiO₂ with 4 Sc for Ti and 4 Sb for Ti in 8 formula units, in the lowest arrangement found, stress-free", "wanted": "its permittivity, soft modes and gap, as a capacitor's dielectric", "series": ["anatase TiO₂ with 4 Sc for Ti in 8 formula units, made neutral, in the lowest arrangement found, stress-free: what makes it neutral changes", "anatase TiO₂ with 4 M for Ti and 4 Sb for Ti in 8 formula units, in the lowest arrangement found, stress-free: M changes", "anatase TiO₂ with 4 Sc for Ti and 4 M for Ti in 8 formula units, in the lowest arrangement found, stress-free: M changes", "anatase TiO₂ with n times 1 Sc for Ti and 1 Sb for Ti, in the lowest arrangement found, stress-free: the share changes"], "method": "Plane-wave PAW DFT in VASP 6.6.1 (a patched build, r10), at 0 K and without spin, in a neutral periodic cell, Sc₄Sb₄O₁₆. It has a cutoff of 600 eV, mostly the GW potentials, a correction for Pulay stress, and 8 k-points, moved a quarter of a step off Γ. The learned potential PET-MAD relaxed all 6 distinct arrangements of the added and missing atoms. It then searched for distortions from 190 shaken starts, and PBEsol relaxed its lowest 3 minima and went on from the lowest. The arrangements had two searches, of which the second and longer favoured symmetric ones, and replaced the first only if PBEsol put it 3 meV per formula unit lower. As the cell repeats, its added Sb and Sc atoms form an endless network of sites under 4 Å apart. Each functional relaxed the atoms and the lattice itself, and went on downhill wherever a vibration at Γ was unstable, alone or with a strain, whose stiffness was taken from the learned potential. So only distortions with this cell's period were tried. Force constants are by central differences: along all 69 directions in PBEsol, and along the soft and polar ones (14 in r²SCAN+rVV10 and 15 in the LDA) in the others, with PBEsol's between the rest. Optical permittivities and Born charges are by perturbation theory, which VASP doesn't have for meta-GGAs. So each permittivity that is labelled r²SCAN+rVV10 has that functional's structure and forces, but PBEsol's optical part and Born charges on that structure. For fields of 1 MV/cm, the atoms are relaxed at fixed strain under the field's forces on their zero-field Born charges, with the symmetry that the field leaves. Gaps are on a finer mesh through Γ. A hybrid's is for the r²SCAN+rVV10 structure, as PBEsol's gap there plus the hybrid's change from it on a coarse mesh. The dielectric-dependent hybrid is PBE0 with its share of exact exchange set to 1 over PBEsol's mean optical permittivity there.", "definitions": "Permittivities are relative and at fixed strain, for one domain with classical ions at 0 K, and have no part from moving walls, hopping defects or carriers. a, b and c are the conventional axes of the ideal anatase structure, as this cell deforms them. Where it shears them, values along a, b and c are along the three perpendicular directions that lie nearest to them. A mean is a third of the trace. A numerical range is for every force constant being 0.1 eV/Å² stiffer or softer, and a permittivity is given as over a value where a direction that carries a dipole is too flat to resolve. The permittivity between two fields is the change in electric displacement over the change in field, each applied to the relaxed cell. An axis's soft mode is the lowest transverse vibration that gives at least a tenth of the ions' permittivity along it, or else the one that gives most. Where several give about a tenth, a slight change in the forces can change which that is. A negative frequency is an imaginary one. A polar distortion is one that allows a polarisation which the ions on their ideal sites wouldn't, and may be only a dopant's off-centring. Shifts are from the nearest ideal sites, less the anions' mean shift. Their polarisation has no part from the electrons, and includes that of the atoms that move around a dopant or vacancy, which isn't ferroelectricity. Space groups hold within 0.012 Å, and coordinations are Hoppe's effective ones. A cell's framework is the bonds of the cations on Ti's sites, up to 1.3 times each one's mean length. The cell counts as its phase while it keeps most of the ideal framework's bonds, gains few others, and keeps roughly its shape, so it may be tilted, distorted, or rebuilt around a dopant.", "known_errors": ["Against measurements, where the first method is judged by marks that were set beforehand. In these checks alone, a cell with any polar distortion counts as having a 1/ε of 0, since none of the measured crystals is ferroelectric.", "1/ε of rutile, anatase, SnO₂ and GeO₂ at room temperature, in r²SCAN+rVV10, PBEsol and the LDA: 7 values are off by a mean 27%, 31% and 21%, or with signs −23%, −31% and −19% (mark 20%). That misses.", "1/ε of rutile, titanates and BaZrO₃ under 50 K, in r²SCAN+rVV10, PBEsol and the LDA: 6 values are off by a mean 32%, 49% and 31%, or with signs −27%, −49% and −2.7% (mark 20%). That misses.", "1/ε between undoped oxides or their axes, in r²SCAN+rVV10, PBEsol and the LDA: 20 changes are off by 23%, 24% and 26% of their mean size (mark 50%); the sign is right in 20, 20 and 20 of 20 (mark 80%). That passes. Scored again afterwards, with each polar cell's own permittivity: 20 changes are off by 24%, 26% and 26% of their mean size; the sign is right in 20, 19 and 20 of 20.", "1/ε with doping or alloying, in rutile, perovskites and MgO, where Al in rutile has only a sign, in r²SCAN+rVV10, PBEsol and the LDA: 7 changes are off by 132%, 122% and 136% of their mean size (mark 50%); the sign is right in 8, 5 and 7 of 10 (mark 80%). That misses. Scored again afterwards, with each polar cell's own permittivity: 7 changes are off by 62%, 72% and 63% of their mean size; the sign is right in 8, 6 and 7 of 10.", "SrTiO₃'s permittivity between ±1 MV/cm at room temperature, from a fit that is probably extrapolated, and which of two directions in rutile a field lowers more, in r²SCAN+rVV10, PBEsol and the LDA: 1 value is off by 39%, 54% and 17%, or with signs 39%, 54% and 17% (mark 30%); the sign is right in 1, 1 and 1 of 1 (mark 100%). That misses.", "Undoped oxides' soft modes at room temperature, in r²SCAN+rVV10, PBEsol and the LDA: 11 values are off by a mean 17%, 27% and 15%, or with signs −14%, −27% and −9% (mark 15%). That misses.", "Undoped oxides' lattice constants at room temperature, in r²SCAN+rVV10, PBEsol and the LDA: 12 values are off by a mean 0.2%, 0.3% and 1.2%, or with signs −0.2%, −0.3% and −1.2% (mark 0.5%). That passes.", "Undoped oxides' optical permittivity, which for the first method is PBEsol's on its structure, in r²SCAN+rVV10, PBEsol and the LDA: 7 values are off by a mean 15%, 16% and 15%, or with signs 15%, 16% and 15% (mark 10%). That misses.", "Undoped oxides' gaps, mostly optical ones, in HSE06, the dielectric-dependent hybrid, r²SCAN+rVV10, PBEsol and the LDA: 18 values are off by a mean 8%, 6%, 29%, 42% and 40%, or with signs −2.6%, 3.0%, −29%, −42% and −40% (mark 10%); 11 changes are off by 38%, 20%, 38%, 48% and 43% of their mean size (mark 50%); the sign is right in 10, 11, 10, 9 and 10 of 11 (mark 80%). That passes.", "A ferroelectric cell's permittivity is that of one frozen domain. So a dopant or strain that makes it more polar can lower it here, and yet raise it at room temperature, by bringing the Curie point nearer. No such permittivity has a check against measurements.", "A finer k-mesh moved a soft mode's force constant by up to 0.1 eV/Å² in rutile, anatase and SrTiO₃, which is about 3% of a permittivity of 100, and 30% of one of 1,000. Equivalent axes can differ by as much. Four cases were repeated whole on finer meshes, which moved their gaps by under 1%.", "In the first 63 repeats in Quantum ESPRESSO, with other potentials, PBEsol's 1/ε differed by a median 3%. Soft crystals differed more: KTaO₃'s permittivity was about 330 here and 2,500 there, and BaO's 109 and 75.", "A doped cell is one arrangement, and not an average over them. So the arrangement, and the cell's shape, can decide the sign of a change, and of a trend with the share.", "The learned potential slightly favours polar forms. Of the first 135 cells that were searched again from another seed, two ended lower, by 1 and 4 meV per formula unit. "], "static_permittivity_along_a_b_c": {"r²SCAN+rVV10": [10.5, 10.5, 8.6], "PBEsol": [11.2, 11.2, 8.71], "LDA": [10.7, 10.7, 8.51]}, "mean_static_permittivity": {"r²SCAN+rVV10": 9.89, "PBEsol": 10.4, "LDA": 9.94}, "optical_permittivity_along_a_b_c": {"PBEsol on the r²SCAN+rVV10 structure": [4.16, 4.16, 4.08], "PBEsol": [4.21, 4.21, 4.13], "LDA": [4.15, 4.15, 4.09]}, "along b (the most polarisable axis in PBEsol)": {"static_permittivity's_numerical_range": {"r²SCAN+rVV10": [10.5, 10.6], "PBEsol": [11.1, 11.2], "LDA": [10.6, 10.7]}, "permittivity_between_fields_of_±1_MV_per_cm": {"r²SCAN+rVV10": 10.6, "PBEsol": 11.2, "LDA": 10.7}, "polarisation_gained_in_each_field_uC_per_cm2": {"r²SCAN+rVV10": [0.85, 0.85], "PBEsol": [0.9, 0.9], "LDA": [0.86, 0.86]}, "energy_stored_in_each_field_J_per_cm3": {"r²SCAN+rVV10": [0.42, 0.42], "PBEsol": [0.45, 0.45], "LDA": [0.43, 0.43]}}, "soft_mode_along_a_b_c_per_cm": {"r²SCAN+rVV10": [286, 286, 366], "PBEsol": [272, 272, 360], "LDA": [277, 277, 421]}, "its_share_of_the_ions'_permittivity": {"r²SCAN+rVV10": [0.39, 0.39, 0.27], "PBEsol": [0.36, 0.36, 0.12], "LDA": [0.37, 0.37, 0.75]}, "the_cell's_lowest_and_highest_optical_vibration_per_cm": {"PBEsol": [58, 775]}, "gap_eV": {"r²SCAN+rVV10": 3.45, "PBEsol": 2.76, "LDA": 2.94, "HSE06": 4.61, "dielectric-dependent hybrid": 5.28}, "dielectric-dependent_hybrid's_share_of_exact_exchange": 0.242, "space_group": {"r²SCAN+rVV10": "I-4m2", "PBEsol": "I-4m2", "LDA": "I-4m2"}, "a_b_c_A": {"r²SCAN+rVV10": [3.916, 3.916, 10.355], "PBEsol": [3.926, 3.926, 10.417], "LDA": [3.891, 3.891, 10.334]}, "angles_deg": {"r²SCAN+rVV10": [90.0, 90.0, 90.0], "PBEsol": [90.0, 90.0, 90.0], "LDA": [90.0, 90.0, 90.0]}, "volume_per_formula_unit_A3": {"r²SCAN+rVV10": 39.71, "PBEsol": 40.14, "LDA": 39.12}, "what_explains_them_in_r²SCAN+rVV10": {"by_element": {"Sb": {"mean_bond_A": 1.981, "shortest_bond_A": 1.955, "coordination": 6.0, "largest_shift_A": 0.0, "mean_PBEsol_born_charge_along_a_b_c_e": [5.2, 5.2, 4.37]}, "Sc": {"mean_bond_A": 2.094, "shortest_bond_A": 2.058, "coordination": 5.8, "largest_shift_A": 0.0, "mean_PBEsol_born_charge_along_a_b_c_e": [3.67, 3.67, 3.73]}, "O": {"largest_shift_A": 0.2, "mean_PBEsol_born_charge_along_a_b_c_e": [-2.22, -2.22, -2.03]}}, "framework's_bonds": {"ideal": 48, "lost": 0, "new": 0}, "valence_edge": {"over_the_mean_potential_at_the_oxygen_cores_eV": 121.93, "elements'_shares": {"O": 0.98}}, "conduction_edge": {"over_the_mean_potential_at_the_oxygen_cores_eV": 125.38, "elements'_shares": {"O": 0.58, "Sb": 0.4}}}, "changes": {"from": "anatase TiO₂, stress-free", "1000 over the mean static permittivity": {"r²SCAN+rVV10": 80.1, "PBEsol": 77.2, "LDA": 78.2, "methods_agree_on_the_sign": "yes"}, "the permittivity between fields of ±1 MV/cm along the most polarisable axis": {"r²SCAN+rVV10": -46.7, "PBEsol": -51.4, "LDA": -42.4, "methods_agree_on_the_sign": "yes"}, "the gap, in eV": {"r²SCAN+rVV10": 0.9, "PBEsol": 0.62, "LDA": 0.83, "HSE06": 0.92, "dielectric-dependent hybrid": 1.78, "methods_agree_on_the_sign": "yes"}}, "r²SCAN+rVV10_structure": {"cell_A": [[3.916, 3.916, 0.0], [3.916, -3.916, 0.0], [0.0, 0.0, -10.355]], "fractional_positions": {"Sb": "0.0000 0.5000 0.5000; 0.5000 0.0000 0.5000; 0.0000 0.0000 0.0000; 0.5000 0.5000 0.0000", "Sc": "0.2500 0.2500 0.2500; 0.2500 0.7500 0.7500; 0.7500 0.2500 0.7500; 0.7500 0.7500 0.2500", "O": "0.0000 0.5000 0.3112; 0.0000 0.5000 0.6888; 0.0000 0.0000 0.8112; 0.5000 0.0000 0.3112; 0.2500 0.2500 0.0368; 0.2500 0.2500 0.4632; 0.5000 0.0000 0.6888; 0.0000 0.0000 0.1888; 0.2500 0.7500 0.5368; 0.2500 0.7500 0.9632; 0.5000 0.5000 0.8112; 0.7500 0.2500 0.5368; 0.7500 0.7500 0.0368; 0.7500 0.7500 0.4632; 0.7500 0.2500 0.9632; 0.5000 0.5000 0.1888"}}, "run_times": ["a search with the learned potential PET-MAD (24 atoms): 89 s on 16 vCPUs (AMD EPYC).", "a search with the learned potential PET-MAD (24 atoms): 151 s on 32 vCPUs (AMD EPYC).", "PBEsol relaxation in VASP, 4 runs (24 atoms): 123 to 207 s each on 16 vCPUs (AMD EPYC).", "PBEsol forces on displaced atoms in VASP (24 atoms): 576 s on 16 vCPUs (AMD EPYC).", "r²SCAN+rVV10 relaxation in VASP (24 atoms): 888 s on 16 vCPUs (AMD EPYC).", "PBEsol permittivity and Born charges by perturbation theory in VASP, 2 runs (24 atoms): 1,428 to 1,747 s each on 16 vCPUs (AMD EPYC, Intel Xeon).", "r²SCAN+rVV10 forces on displaced atoms in VASP (24 atoms): 999 s on 16 vCPUs (AMD EPYC).", "r²SCAN+rVV10 relaxation under constant forces in VASP (24 atoms): 745 s on 16 vCPUs (Intel Xeon).", "r²SCAN+rVV10 levels on a fine mesh in VASP (24 atoms): 527 s on 16 vCPUs (Intel Xeon).", "PBEsol relaxation under constant forces in VASP (24 atoms): 91 s on 16 vCPUs (Intel Xeon).", "PBEsol levels on a fine mesh in VASP, 2 runs (24 atoms): 327 to 339 s each on 16 vCPUs (AMD EPYC).", "LDA relaxation in VASP (24 atoms): 220 s on 16 vCPUs (AMD EPYC).", "LDA forces on displaced atoms in VASP, 2 runs (24 atoms): 153 to 314 s each on 16 vCPUs (AMD EPYC).", "LDA permittivity and Born charges by perturbation theory in VASP (24 atoms): 1,019 s on 16 vCPUs (AMD EPYC).", "LDA relaxation under constant forces in VASP (24 atoms): 160 s on 16 vCPUs (AMD EPYC).", "LDA levels on a fine mesh in VASP (24 atoms): 182 s on 16 vCPUs (AMD EPYC).", "HSE06 single point in VASP (24 atoms): 885 s on 32 vCPUs (AMD EPYC).", "dielectric-dependent hybrid single point in VASP (24 atoms): 726 s on 32 vCPUs (AMD EPYC)."]}